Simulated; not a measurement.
{"material": "amorphous SiO₂/largely crystalline HfO₂ with an oxide layer of 50% Mg and 50% W, at 3.6×10¹⁴ cations/cm²", "family": "thinner and thicker dipole layers between amorphous silica and largely crystalline hafnia", "design": {"dopant": "Mg", "codopant": "W", "share": 50, "cations": 4}, "added_cations_1e14_per_cm2": {"Mg": 1.81, "W": 1.81}, "method": "Learned potentials made this structure. NEP89 quenched the two films, and PET-MAD relaxed them, and then, with every mass set to 25 u, melted the middle of the stack at 5000 K, held it at 3200 K for 4.5 ps, cooled it to 1400 K in 9 ps and then to 100 K, and relaxed it. r²SCAN at 500 eV (PAW, Γ point, dipole correction) then relaxed it for up to 12 steps, towards 0.12 eV/Å. Atoms tagged 0 stayed where the potentials put them, and those tagged 2 moved as one body. The undoped stacks' and crystalline oxides' values were calculated beforehand in the DFT code, with the same PAW files. A threshold shift is the vacuum step of a blank, which is the same stack with a layer of HfO₂, less this stack's. The blank's layer has as many cations as this one. What HSE06 adds to the blank is taken from a blank with eight. No cell was tested for whether bonds still join the silica to the hafnia.", "check_against_measurements": "At this dose the method failed its check. With La, Al and Y, mean shifts from the blank were 0.165 V off, where predicting no shift gives 0.166, though the three came out in the measured order. From the stack with no layer, which wasn't the check's zero, they were 0.05 V off. The measured values were interpolated or scaled from other doses, and the other elements and quantities are unchecked at this one. Measured with Mg alone, in other stacks: −0.2 V (Ritzenthaler et al., ICICDT 2015) and −0.5 V (Sato et al., VLSI Symposium 2008), both at unknown doses. No measured shift was compared for W.", "limits": "There is no silicon channel, gate metal or fixed charge, and the layer was put at the interface by hand. The potentials have no explicit long-range electrostatics. PET-MAD's energies favour large dipoles more than r²SCAN's do, so it probably exaggerates differences between layers. The slab's free faces can set its gap. The melt's height is fixed by an assumed volume for each oxide, which the added thickness mostly repeats.", "note": "This is one small glass. Its step scatters from glass to glass by 0.6 to 1.2 V, depending on the layer, so only the mean of many is a prediction. A state's shares are as the DFT code divides it among the atoms, and another division would give other shares.", "zero_of_the_shifts": "The blank only adds HfO₂ to HfO₂, which should shift nothing, yet its vacuum step lies 0.21 ± 0.05 V from that of the stack with no layer, for an unknown cause. So the zero of these shifts is unsure by about that much, and those from the blank were mostly more negative than the measured ones.", "threshold_shift_of_all_cells_V": {"mean": -0.209, "standard_error": 0.069, "cells": 128, "mean_from_the_stack_with_no_layer": 0.004}, "r2SCAN": {"vacuum_step_hafnia_less_silica_eV": -0.609, "slab_gap_eV": 3.663, "highest_filled_state_shares": {"O": 0.94, "Si": 0.0, "Hf": 0.06, "Mg": 0.0, "W": 0.0}, "lowest_empty_state_shares": {"O": 0.42, "Si": 0.01, "Hf": 0.04, "Mg": 0.0, "W": 0.54}, "threshold_shift_V": -0.473, "largest_force_left_eV_per_angstrom": 0.104, "dopants": {"Mg": {"effective_coordination_number": 4.55, "oxygen_bond_angstrom": 2.034, "share_of_its_oxygens_on_Si": 0.4, "share_of_its_oxygens_on_Hf": 0.5}, "W": {"effective_coordination_number": 4.09, "oxygen_bond_angstrom": 1.807, "share_of_its_oxygens_on_Si": 0.22, "share_of_its_oxygens_on_Hf": 0.44}}, "Si_O_Si_bridges": 45, "oxygens_on_one_Si": 6, "O_O_bonds": 0}, "structure_from_the_learned_potentials": {"cell_angstrom": [10.5, 10.5, 28.0], "elements": "O O Si Si Si Si O Si O O O Si O O O O O O O O Si Si Si Si O O O O O O O Si O O O O O O Si O Si O O O Si Si Si Si O O Si Si Si O O O Si O O O O O O Si Si Si O O O O O O Hf O O O Hf O Hf O O Hf Hf O Hf O O O O Hf O Hf Hf O O O O O O O O O O O O O O O O Hf O O Hf Hf O Hf O O O O Hf Hf Hf O Hf Hf Hf Hf O O O O O O Hf O O O O Hf Hf O O Hf Mg O W O Mg O O O O O O W", "tags": "010000111110011101010010010000100010011011011011111011111011000100110000112111222221222122211122112221212111111212222112121212211211222112112121111111111111", "positions_angstrom": [[1.488, 1.186, 6.88], [3.32, 1.411, 9.699], [5.208, 3.607, 6.224], [2.001, 6.512, 8.445], [0.108, 1.765, 7.574], [2.524, 10.424, 6.654], [9.031, 2.898, 11.008], [7.227, 0.349, 12.255], [2.376, 3.457, 10.756], [0.874, 1.326, 11.288], [9.399, 0.341, 9.887], [10.142, 4.735, 7.874], [2.964, 9.984, 8.173], [8.942, 8.173, 10.404], [4.401, 9.649, 10.324], [6.095, 1.483, 12.448], [0.076, 7.246, 5.08], [6.716, 7.281, 14.287], [6.92, 10.474, 6.093], [3.095, 0.188, 12.37], [5.449, 0.636, 6.426], [6.545, 5.991, 6.366], [3.617, 4.429, 11.198], [3.738, 6.014, 6.089], [5.057, 3.62, 7.84], [6.784, 4.065, 9.955], [7.717, 6.801, 5.61], [5.443, 2.107, 5.747], [2.614, 6.814, 5.256], [1.752, 9.341, 5.722], [2.367, 7.142, 9.833], [5.653, 4.68, 8.904], [9.348, 0.839, 7.065], [1.266, 7.563, 7.449], [5.021, 8.799, 12.737], [9.539, 5.99, 7.054], [3.376, 6.123, 7.674], [2.607, 8.264, 12.027], [8.338, 4.272, 10.393], [9.103, 8.836, 6.195], [3.804, 9.338, 11.832], [0.69, 2.083, 9.063], [10.342, 3.314, 7.094], [7.227, 9.786, 13.487], [5.084, 2.547, 13.221], [9.23, 7.217, 6.01], [1.897, 2.037, 10.16], [6.048, 8.691, 13.995], [4.433, 5.034, 9.927], [9.099, 4.478, 9.022], [9.716, 1.41, 11.084], [4.172, 0.146, 9.052], [2.017, 6.924, 11.387], [8.27, 1.726, 14.6], [8.571, 5.613, 11.298], [0.43, 6.73, 11.489], [9.334, 7.056, 11.562], [7.96, 9.428, 8.29], [8.85, 0.73, 12.32], [7.108, 10.105, 10.806], [6.523, 4.466, 5.798], [3.907, 4.44, 5.661], [3.986, 0.092, 5.907], [8.344, 9.581, 9.853], [1.427, 7.761, 5.832], [8.323, 10.082, 6.863], [4.699, 3.707, 12.156], [2.83, 5.636, 11.964], [5.176, 6.732, 5.899], [1.083, 5.178, 8.485], [6.45, 5.825, 8.016], [5.37, 0.556, 8.046], [7.437, 1.774, 18.815], [2.261, 4.071, 15.452], [7.544, 4.251, 21.097], [0.557, 5.824, 17.311], [5.729, 9.882, 17.191], [9.193, 5.605, 19.284], [7.545, 8.031, 22.476], [0.549, 6.785, 20.895], [4.044, 4.256, 21.107], [5.795, 5.367, 21.38], [4.043, 8.034, 22.482], [9.405, 8.101, 18.484], [5.795, 0.123, 21.389], [0.544, 4.255, 21.106], [9.294, 1.486, 22.869], [5.847, 5.773, 19.248], [2.293, 1.49, 22.876], [4.044, 2.786, 22.5], [5.794, 1.488, 22.866], [0.715, 7.109, 18.841], [7.496, 6.74, 18.686], [5.847, 2.818, 19.106], [2.294, 9.183, 22.913], [2.294, 3.935, 22.92], [0.86, 3.356, 17.998], [0.23, 0.42, 17.13], [9.291, 3.931, 22.918], [0.547, 9.509, 21.096], [4.037, 1.537, 20.913], [5.885, 8.098, 18.164], [2.293, 6.74, 22.86], [3.734, 2.03, 13.889], [7.543, 1.533, 20.911], [3.525, 3.112, 17.603], [8.998, 7.723, 12.976], [8.152, 6.004, 16.888], [9.714, 3.571, 15.788], [8.568, 6.711, 14.895], [7.504, 0.3, 17.196], [4.032, 6.785, 20.896], [9.25, 9.735, 17.326], [0.546, 8.033, 22.481], [5.796, 9.179, 22.908], [2.294, 0.129, 21.394], [7.544, 9.506, 21.09], [3.802, 6.085, 17.118], [7.543, 3.201, 17.03], [4.043, 9.51, 21.097], [0.58, 4.185, 14.538], [0.544, 2.786, 22.501], [4.199, 1.72, 18.837], [9.296, 6.736, 22.848], [0.469, 1.535, 18.769], [9.294, 5.366, 21.38], [2.294, 5.373, 21.385], [4.094, 7.013, 18.755], [5.769, 0.244, 19.21], [5.797, 3.932, 22.919], [2.108, 0.816, 15.294], [2.307, 0.815, 19.258], [5.792, 6.738, 22.847], [0.546, 1.538, 20.914], [7.544, 2.784, 22.497], [2.341, 5.619, 19.292], [9.243, 0.293, 19.254], [9.293, 9.176, 22.906], [10.381, 5.971, 14.384], [9.539, 4.329, 17.704], [9.296, 0.123, 21.39], [4.401, 0.789, 17.021], [7.543, 6.779, 20.893], [2.401, 4.706, 17.379], [9.262, 9.539, 13.806], [0.582, 10.183, 13.498], [1.823, 0.93, 13.588], [9.165, 2.816, 18.974], [3.486, 2.178, 15.847], [7.999, 4.717, 14.261], [0.927, 2.528, 13.433], [9.029, 8.652, 15.599], [5.427, 9.306, 15.334], [2.365, 8.132, 18.63], [5.896, 3.072, 14.559], [7.67, 3.218, 15.208]]}, "structure_after_r2SCAN": {"cell_angstrom": [10.5, 10.5, 28.0], "elements": "O O Si Si Si Si O Si O O O Si O O O O O O O O Si Si Si Si O O O O O O O Si O O O O O O Si O Si O O O Si Si Si Si O O Si Si Si O O O Si O O O O O O Si Si Si O O O O O O Hf O O O Hf O Hf O O Hf Hf O Hf O O O O Hf O Hf Hf O O O O O O O O O O O O O O O O Hf O O Hf Hf O Hf O O O O Hf Hf Hf O Hf Hf Hf Hf O O O O O O Hf O O O O Hf Hf O O Hf Mg O W O Mg O O O O O O W", "tags": "010000111110011101010010010000100010011011011011111011111011000100110000112111222221222122211122112221212111111212222112121212211211222112112121111111111111", "positions_angstrom": [[1.488, 1.186, 6.88], [3.311, 1.42, 9.681], [5.208, 3.607, 6.224], [2.001, 6.512, 8.445], [0.108, 1.765, 7.574], [2.524, 10.424, 6.654], [9.03, 2.948, 11.017], [7.247, 0.408, 12.255], [2.402, 3.487, 10.742], [0.871, 1.404, 11.304], [9.407, 0.382, 9.882], [10.142, 4.735, 7.874], [2.964, 9.984, 8.173], [8.964, 8.215, 10.41], [4.41, 9.693, 10.357], [6.122, 1.549, 12.434], [0.076, 7.246, 5.08], [6.782, 7.415, 14.377], [6.92, 10.474, 6.093], [3.123, 0.264, 12.424], [5.449, 0.636, 6.426], [6.545, 5.991, 6.366], [3.632, 4.461, 11.201], [3.738, 6.014, 6.089], [5.057, 3.62, 7.84], [6.794, 4.099, 9.959], [7.717, 6.801, 5.61], [5.443, 2.107, 5.747], [2.614, 6.814, 5.256], [1.752, 9.341, 5.722], [2.353, 7.163, 9.827], [5.653, 4.68, 8.904], [9.348, 0.839, 7.065], [1.266, 7.563, 7.449], [5.031, 8.892, 12.825], [9.539, 5.99, 7.054], [3.376, 6.123, 7.674], [2.645, 8.316, 12.023], [8.347, 4.325, 10.403], [9.103, 8.836, 6.195], [3.83, 9.411, 11.884], [0.698, 2.099, 9.056], [10.342, 3.314, 7.094], [7.258, 9.884, 13.515], [5.153, 2.625, 13.252], [9.23, 7.217, 6.01], [1.903, 2.068, 10.16], [6.086, 8.811, 14.074], [4.438, 5.055, 9.918], [9.101, 4.499, 9.023], [9.724, 1.463, 11.078], [4.172, 0.146, 9.052], [2.035, 6.98, 11.395], [8.428, 1.865, 14.611], [8.598, 5.668, 11.304], [0.449, 6.787, 11.525], [9.352, 7.118, 11.593], [7.96, 9.428, 8.29], [8.867, 0.78, 12.311], [7.123, 10.14, 10.815], [6.523, 4.466, 5.798], [3.907, 4.44, 5.661], [3.986, 0.092, 5.907], [8.354, 9.616, 9.858], [1.427, 7.761, 5.832], [8.323, 10.082, 6.863], [4.71, 3.755, 12.17], [2.848, 5.682, 11.945], [5.176, 6.732, 5.899], [1.083, 5.178, 8.485], [6.45, 5.825, 8.016], [5.37, 0.556, 8.046], [7.511, 1.946, 18.899], [2.279, 4.215, 15.538], [7.622, 4.448, 21.199], [0.65, 6.0, 17.411], [5.807, 10.053, 17.283], [9.275, 5.789, 19.378], [7.623, 8.228, 22.578], [0.628, 6.982, 20.996], [4.123, 4.453, 21.208], [5.874, 5.564, 21.482], [4.121, 8.231, 22.583], [9.503, 8.285, 18.56], [5.873, 0.32, 21.49], [0.623, 4.452, 21.208], [9.373, 1.682, 22.97], [5.931, 5.961, 19.352], [2.372, 1.687, 22.978], [4.123, 2.983, 22.602], [5.873, 1.684, 22.968], [0.804, 7.283, 18.941], [7.574, 6.923, 18.786], [5.925, 2.988, 19.179], [2.373, 9.38, 23.014], [2.373, 4.132, 23.021], [0.939, 3.533, 18.106], [0.301, 0.612, 17.221], [9.369, 4.128, 23.02], [0.626, 9.706, 21.198], [4.115, 1.734, 21.015], [5.963, 8.269, 18.25], [2.371, 6.937, 22.961], [3.827, 2.113, 13.97], [7.621, 1.73, 21.013], [3.59, 3.268, 17.683], [9.03, 7.809, 13.0], [8.242, 6.167, 16.982], [9.799, 3.722, 15.882], [8.643, 6.86, 14.993], [7.582, 0.447, 17.275], [4.111, 6.982, 20.997], [9.335, 9.916, 17.408], [0.625, 8.23, 22.582], [5.875, 9.376, 23.01], [2.373, 0.326, 21.495], [7.623, 9.702, 21.191], [3.891, 6.246, 17.2], [7.579, 3.298, 17.042], [4.121, 9.707, 21.198], [0.629, 4.338, 14.592], [0.623, 2.983, 22.602], [4.27, 1.886, 18.928], [9.374, 6.932, 22.95], [0.538, 1.719, 18.87], [9.373, 5.563, 21.482], [2.372, 5.57, 21.486], [4.172, 7.168, 18.843], [5.842, 0.419, 19.299], [5.876, 4.129, 23.02], [2.186, 0.904, 15.365], [2.374, 1.001, 19.358], [5.871, 6.935, 22.948], [0.625, 1.734, 21.015], [7.623, 2.981, 22.598], [2.432, 5.782, 19.382], [9.314, 0.474, 19.342], [9.372, 9.373, 23.008], [10.473, 6.144, 14.49], [9.636, 4.523, 17.792], [9.374, 0.32, 21.491], [4.465, 0.943, 17.111], [7.621, 6.976, 20.994], [2.484, 4.874, 17.459], [9.301, 9.645, 13.845], [0.603, 10.342, 13.565], [1.885, 1.043, 13.665], [9.224, 3.008, 19.04], [3.526, 2.3, 15.937], [8.117, 4.867, 14.33], [1.051, 2.665, 13.487], [9.097, 8.81, 15.667], [5.523, 9.465, 15.421], [2.45, 8.302, 18.734], [6.039, 3.179, 14.518], [7.789, 3.337, 15.238]]}, "run_times": ["melt and quench of 2 cells with the learned potential PET-MAD, 64 runs (156 atoms): 2,168 to 6,032 s each on 4 vCPUs (AMD EPYC, Intel Xeon).", "r²SCAN relaxation, 128 runs (156 atoms): 76 to 901 s each on 16 vCPUs (AMD EPYC, Intel Xeon).", "HSE06 single point, 4 runs (156 atoms): 387 to 695 s each on 16 vCPUs (AMD EPYC)."]}